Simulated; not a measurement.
{"formula": "Cd3(BO3)2", "space_group": "P-1", "property": "relaxed structure and formation energy", "method": {"name": "r²SCAN", "program": "dft", "known_error": "On oxides and halides in our tests, it missed measured formation enthalpies by 0.07 eV per atom and volumes by 1% on average. Its competing phases and elements may have used one too. Put on one zero, their energies agreed within 0.13 meV per atom in nine of ten, but about one magnetic run in fifty ended in another state."}, "notes": ["A learned potential took the relaxation's first steps, and DFT finished it. No distortion of lower symmetry was looked for, except any that an order of spins or orbitals brings, so the crystal may be unstable against one.", "The hull is built from a list of measured and predicted phases of these elements, in the same method. Most of those were relaxed by a learned potential and then loosely by DFT, which in a few left the potential's cell as it was.", "A label such as Cd1 counts that element's sites, in the structure's order.", "The formation energy is relative to hcp Cd, α-rhombohedral B and O₂ molecules.", "The gap of an oxide of Zn, Cd, In or tetravalent Sn in r²SCAN is often half the real one."], "values": {"formation_energy_eV_per_atom": -1.916, "energy_above_hull_meV_per_atom": 0, "cohesive_energy_eV_per_atom": 4.88, "band_gap_eV": 2.21, "gap_is_direct": false, "least_direct_gap_eV": 2.47, "density_g_per_cm3": 5.61, "volume_Å3_per_atom": 12.23, "magnetic_order": "none", "dimensions_of_bonding": 3, "is_polar": false, "nearest_neighbours_Å": {"B–O": 1.36, "Cd–O": 2.16}, "neighbours": {"Cd1": "6 O (5 at 2.21 to 2.30 and 1 at 2.86 Å) [distorted CdO₆ trigonal prism; 1 more O at 3.31 Å]", "Cd2": "6 O at 2.26 to 2.37 Å", "Cd3": "6 O at 2.16 to 2.43 Å", "B1 and B2": "3 O at 1.36 to 1.39 Å", "O1, O2, O3 and O5": "1 B at 1.38 to 1.39 Å and 3 Cd at 2.26 to 2.43 Å", "O4": "1 B at 1.38 Å and 4 Cd (3 at 2.32 to 2.35 and 1 at 2.86 Å)", "O6": "1 B at 1.36 Å and 2 Cd at 2.16 and 2.21 Å"}, "shortest_distances_of_other_pairs_Å": {"Cd–B": 2.76, "Cd–Cd": 3.32}, "lowest_mixture_of_other_formulas": [{"formula": "Cd2B2O5", "space_group": "P-1", "share_of_atoms": 0.818, "formation_energy_eV_per_atom": -2.055, "structure_is_from": "the Materials Project"}, {"formula": "CdO", "space_group": "Fm-3m", "share_of_atoms": 0.182, "formation_energy_eV_per_atom": -1.257, "structure_is_from": "the Materials Project"}], "energy_above_that_mixture_meV_per_atom": -6}, "measured": ["Measured on Cd3B2O6 (Pnnm): volume 11.70 Å³/atom (290 K, diffraction)."], "structure": {"cell": {"a": 6.132, "b": 6.172, "c": 7.45, "alpha": 76.35, "beta": 80.67, "gamma": 82.35}, "sites": [["Cd", "2i", 0.1253, 0.2394, 0.4984], ["Cd", "2i", 0.2292, 0.0644, 0.059], ["Cd", "2i", 0.3678, 0.5565, 0.7944], ["B", "2i", 0.1204, 0.5651, 0.1386], ["B", "2i", 0.4118, 0.832, 0.3728], ["O", "2i", 0.0376, 0.4703, 0.7055], ["O", "2i", 0.1086, 0.756, 0.9967], ["O", "2i", 0.1921, 0.9267, 0.3821], ["O", "2i", 0.2937, 0.4026, 0.1154], ["O", "2i", 0.4775, 0.1733, 0.8036], ["O", "2i", 0.4879, 0.2565, 0.4722]], "relaxed_in": "r²SCAN", "before_relaxation": {"source": "a calculated one from the Materials Project", "space_group": "P-1", "cell": {"a": 6.144, "b": 6.184, "c": 7.47, "alpha": 76.47, "beta": 80.72, "gamma": 82.4}, "sites": [["Cd", "2i", 0.1253, 0.2395, 0.4985], ["Cd", "2i", 0.2294, 0.0645, 0.0589], ["Cd", "2i", 0.3675, 0.5563, 0.7942], ["B", "2i", 0.1205, 0.5652, 0.1386], ["B", "2i", 0.4118, 0.8326, 0.373], ["O", "2i", 0.0373, 0.4702, 0.7057], ["O", "2i", 0.1083, 0.7557, 0.997], ["O", "2i", 0.1921, 0.9268, 0.3817], ["O", "2i", 0.2938, 0.4031, 0.1152], ["O", "2i", 0.4768, 0.1725, 0.8029], ["O", "2i", 0.4887, 0.2558, 0.472]]}}, "notes_on_the_results": {"notes": ["Through its 6 O, Cd1 shares edges with 4 Cd and 1 B, and corners with 4 Cd (Cd–O–Cd 110 to 170°) and 4 B. Through its 6 O, Cd2 shares edges with 4 Cd and 1 B, and corners with 5 Cd (Cd–O–Cd 114 to 130°) and 4 B. Through its 6 O, Cd3 shares edges with 3 Cd and 1 B, and corners with 7 Cd (Cd–O–Cd 110 to 170°) and 4 B. Through its 3 O, B1 shares edges with 2 Cd, and corners with 6 Cd. Through its 3 O, B2 shares an edge with 1 Cd, and corners with 6 Cd.", "Another structure of this formula, a measured one (COD 2212013) in space group Pnnm, lies 5 meV per atom below the crystal, which counts as a tie, and its volume is about 4% smaller.", "The relaxed crystal is itself among the listed phases, one from the Materials Project, and the Materials Project or the COD lists a sample in its space group.", "No moments survive from a start with parallel spins.", "The band gap is indirect, from the zone-boundary point k = (0, 0.5, 0.5) to Γ. The least direct gap lies at Γ. Here k is in the reciprocal axes of the conventional cell."]}, "run_times": {"relaxation_and_ground_state": ["The learned potential PET-MAD, first guess at the structure, which DFT may not use (22 atoms): 13 s on 4 vCPUs (AMD EPYC).", "r²SCAN single point, 2 runs (22 atoms): 44 s (36 k-points, spin-polarised) and 62 s (144 k-points) on 4 vCPUs (Intel Xeon).", "r²SCAN relaxation (22 atoms, 36 k-points, 5 steps): 28 s on 4 vCPUs (Intel Xeon Platinum 8259CL).", "r²SCAN single point with band energies, 2 runs (22 atoms, 36 k-points): 15 s (bands at 37 k-points) and 29 s (bands at 144 k-points) on 4 vCPUs.", "Together these used 13 vCPU-minutes."]}}